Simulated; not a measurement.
{"formula": "NaNiTc2O8", "space_group": "C2/m", "property": "band gap", "method": {"name": "HSE06, without phonons or spin–orbit coupling", "program": "dft", "known_error": "In our tests HSE06 and r²SCAN disagreed on which magnets are half-metals, as on Co₂MnSi and Co₂FeSi, and we have no test of one spin's gap against measurement."}, "notes": ["HSE06 exaggerates a metal's splitting of the spins, and can make a half-metal of one that really has no such gap, or no moments.", "The calculation keeps the crystal's symmetry, so it could miss a gap that needs orbitals or charges to order, or atoms to pair.", "Spin–orbit coupling, which is left out, can open a gap in a partly filled 4d or 5d shell.", "An atomic sphere holds only a third to three quarters of a 4d or 5d ion's spin.", "The remaining notes are on the crystal's structure and ground state.", "r²SCAN+U can choose the wrong magnetic order, or give one to a crystal that really has none.", "With a U, an order of the d orbitals can distort a crystal far more than it really does."], "caution": "The crystal's structure or ground state is in some doubt; see the notes after the results.", "structure": {"cell": {"a": 8.783, "b": 5.715, "c": 6.818, "beta": 90.37}, "sites": [["Na", "2a", 0, 0, 0], ["Ni", "2c", 0, 0, 0.5], ["Tc", "4i", 0.3596, 0, 0.7346], ["O", "4i", 0.2258, 0, 0.5466], ["O", "4i", 0.266, 0, 0.9528], ["O", "8j", 0.0258, 0.2488, 0.2842]], "relaxed_in": "r²SCAN+U (U = 2.4 eV on Ni)", "starting_structure": "a calculated one from the Alexandria database"}, "values": {"band_gap_eV": 0.0, "gap_of_one_spin_eV": 4.05, "sizes_of_the_largest_moments_within_atomic_spheres_μB": {"Ni": 1.66, "Tc": 0.2}}, "ground_state": {"method": "r²SCAN+U", "program": "dft", "energy_above_hull_meV_per_atom": 57, "band_gap_eV": 0.0, "magnetic_order": "ferromagnetic"}, "notes_on_the_results": {"notes": ["The bands touch, cross or nearly do, so any gap is under 0.05 eV.", "The band edges aren't followed once the gap has closed, so how far the bands overlap or have crossed is unknown.", "It is a half-metal in HSE06: the majority spin has a gap of 4.05 eV, with the Fermi level about 3.2 eV above the gap's lower edge.", "In r²SCAN+U it is a half-metal too.", "The remaining notes are on the crystal's structure and ground state.", "The crystal's relaxation moved far from the starting structure.", "The crystal's relaxation began in space group P-3m1 with 12 atoms in the primitive cell, and didn't keep that symmetry.", "The crystal comes out as a metal with its U, which suits insulators: a U favours moments, and an order of charges or orbitals that would open a gap can be missed."]}, "run_times": {"this_property": ["HSE06 single point with band energies, 2 runs (12 atoms, 90 k-points, bands at 14 k-points, spin-polarised): 57 to 86 s each on 16 vCPUs (Intel Xeon).", "PBEsol+U single point, 2 runs (12 atoms, 18 k-points, spin-polarised): 8 to 9 s each on 4 vCPUs (Intel Xeon).", "PBEsol+U search for the lowest filling of the orbitals (12 atoms, 18 k-points, spin-polarised, light settings): 60 s on 4 vCPUs (Intel Xeon).", "Together these used 43 vCPU-minutes."]}}